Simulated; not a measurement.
{"formula": "Ag6NiF8", "space_group": "R-3", "property": "electronic permittivity and Born charges", "method": {"name": "HSE06 perturbation theory, with the ions held, on the structure from r²SCAN+U (U = 2.4 eV on Ni), in its magnetic order", "program": "dft", "known_error": "In our tests of HSE06 on 15 magnetic insulators, beside four in which it gave no value or didn't finish, the electronic permittivity was typically 6% from the measured one, and no crystal's mean error was much over 10%, except in two compounds of Eu, whose values were 20 and 51% too high."}, "notes": ["The indices and the reflectance, at normal incidence, hold well below the gap and above the vibrations, and the polarisability is by Clausius and Mossotti's relation. A single permittivity is a mean over directions, and the single index and the reflectance follow from the mean electronic permittivity. The principal indices are listed lowest first, and the birefringence is their spread.", "Tensors have x along a and y in the plane of a and b, and a Born tensor is that of the atom at its site's listed position, with a row for each direction of the field. An element's sites are numbered in the structure's order.", "The structure's stability wasn't tested in HSE06.", "The remaining notes are on the crystal's structure and ground state.", "In our tests on five chlorides and bromides, the gap in r²SCAN with a U was up to 1.5 eV too narrow. We have tested no fluoride, whose gap may be several eV too narrow.", "r²SCAN+U can choose the wrong magnetic order, or give one to a crystal that really has none."], "caution": "Some of these results are doubtful; see the notes after them.", "values": {"electronic_permittivity": 3.28, "refractive_index": 1.81, "principal_refractive_indices": [1.796, 1.796, 1.842], "birefringence": 0.046, "reflectance_below_the_gap": 0.083, "electronic_polarisability_Å3_per_formula_unit": 21.0, "electronic_permittivity_tensor": [[3.23, 0, 0], [0, 3.23, 0], [0, 0, 3.39]], "born_charges_e": [{"site": "Ag", "mean": 1.38, "tensor": [[1.3, 0.03, -0.11], [0.01, 1.51, -0.11], [-0.12, -0.12, 1.33]]}, {"site": "Ni", "mean": 2.21, "tensor": [[2.26, -0.08, 0], [0.08, 2.26, 0], [0, 0, 2.12]]}, {"site": "F1", "mean": -1.34, "tensor": [[-1.41, -0.03, 0], [0.03, -1.41, 0], [0, 0, -1.21]]}, {"site": "F2", "mean": -1.3, "tensor": [[-1.35, 0.09, -0.23], [0.06, -1.27, 0.2], [-0.17, 0.2, -1.28]]}]}, "structure": {"cell": {"a": 7.078, "c": 14.103}, "sites": [["Ag", "18f", 0.0057, 0.4199, 0.0926], ["Ni", "3a", 0, 0, 0], ["F", "6c", 0, 0, 0.3473], ["F", "18f", 0.0272, 0.2435, 0.918]], "relaxed_in": "r²SCAN+U (U = 2.4 eV on Ni)", "starting_structure": "a calculated one from the Alexandria database"}, "ground_state": {"method": "r²SCAN+U", "program": "dft", "energy_above_hull_meV_per_atom": 16, "magnetic_order": "ferromagnetic", "kind_of_order_is_decided_in_this_method": false}, "notes_on_the_results": {"notes": ["Where the gap without exact exchange is narrow or closed, as it is here, HSE06's electronic permittivity can be far off.", "The remaining notes are on the crystal's structure and ground state.", "The magnetic order is undecided, since the lowest states are too close to rank with confidence."]}, "run_times": {"this_property": ["HSE06 single point (15 atoms, 50 k-points, spin-polarised): 49 s on 16 vCPUs (Intel Xeon).", "HSE06 DFPT permittivity and Born charges with their ground state (15 atoms, 50 k-points, further k-points of its own for the field's response, spin-polarised): 8.6 min on 32 vCPUs (Intel Xeon).", "Together these used 4.8 vCPU-hours."]}}